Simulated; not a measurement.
{"film": "amorphous In–Ga–Zn oxide (In:Ga:Zn = 1:1:4)", "defect": "one added H", "series": "Added H atoms in amorphous In–Ga–Zn oxide (In:Ga:Zn = 1:1:4), from site to site", "method": "Plane-wave PAW DFT in our DFT code, at the one k-point (¼, ¼, ¼) and at the film's own fixed lattice. r²SCAN found the structures, with the middle of a smooth cutoff at 330 eV in the searches and then at 540 eV. HSE06, DD-PBE0 and HISS are single points at those structures, at 510 eV. DD-PBE0 has 1/ε∞ = 0.272 of exact exchange, by the film's calculated ε∞, and HISS is a double range-separated hybrid. An even number of electrons was relaxed without spin, and then tested for a lower magnetic state in r²SCAN, but in the hybrids only at saddles with a narrow gap. \"HSE06, relaxed\" is no single point, but has each structure converged again in HSE06. At each charge DFT relaxed starting structures about the site, and for a full shell that stayed there a learned potential proposed more. The lowest form at the site was taken, which needn't be the lowest in the cell. Where hops were searched, it then settled, step by step, into any lower minimum that it reaches with its electrons kept, either over less than 0.2 eV or, if that minimum is no hop away, by a way no higher than its lowest hop. Values are for the settled form unless they say otherwise. H was searched throughout one sphere, of radius 3.5 Å about an O, so its forms lie at different places. At +1 it's a hydroxyl. At −1 it was searched as H⁻ on metal, and separately as a hydroxyl beside two electrons that metals trap within 4.2 Å of the H, and a level takes the lower of those in each method unless it says otherwise. That second search mostly began by drawing two metals together as the O between them made way. It had no learned potential, hops or settling, so how fast its form arises is unknown, and charge 0 wasn't started from it. A formation energy has the Fermi level at the conduction edge, counts O from ½O₂ and H from ½H₂ at rest, and has Kumagai and Oba's correction for a charge's images. A level (q/q′) is the Fermi level at which those charges tie. Levels are counted from the same method's conduction edge in the perfect cell, with its atoms at rest, so a negative one is in the gap and a positive one in the band. That edge is at Γ, from a 2×2×2 mesh. Electrons that spread over more than a quarter of the atoms are the band's, and give no value. Atoms' shares and charges, lengths and harmonic wavenumbers are r²SCAN's. A free energy adds the ideal gas and three modes for each atom that comes or goes, and no other change in the film's vibrations or edges. To see whether the glass itself had relaxed, each full shell's form was undone, with any missing O put back in the best of up to 25 holes. A form one hop away wasn't, and may include such a gain. It's the end of one of the lowest few hops, and others may end lower. In, Ga and Zn count as bonded to O within 2.65, 2.35 and 2.5 Å, and to H within 2.45, 2.2 and 2.25. A bond to O is broken or made if it passes that by 0.15 Å on both sides. Coordinates are in Å from the O, the vacant site, the H or the middle of two H.", "film's_making": "The film is modelled by 6 cubic, periodic and stoichiometric cells of 156 atoms, with no surface and no hydrogen of their own. A learned potential cooled each from a melt, at 10 K/ps from 1,900 to 700 K, at no pressure. 2 more of this film's cells were dropped for beginning to crystallise. r²SCAN relaxed the cells to zero pressure, though a cube keeps a shear stress of about 1 GPa, and aged them: it put a vacancy (neutral, and +2) or a proton at each O, or a hydride beside each metal atom, relaxed, undid that and relaxed again, and kept any form that was over 0.04 eV lower with no O–O or metal–metal bond. A wider search can still find lower ones. A sputtered or ALD film isn't made so, and its structure may differ.", "known_errors": "At 34 sites r²SCAN's search was repeated with twice the effort and another seed. Of their 60 forms, 49 kept their energy within 0.05 eV. Seven came out lower, by up to 0.4 eV (about 30% of r²SCAN's gap), and four higher, by up to 0.75. Forms in five compositions were relaxed again in cells eight times as large, in r²SCAN at the lower cutoff and with no new search. Some bare vacancies then gave their electrons to the band, and fell by 0.4 to 1.5 eV (30% of r²SCAN's gap or more), so the small cell can hold forms that a film wouldn't. They were all three neutral ones whose filled level lay within 0.3 eV of the conduction edge, three of 13 from there to 0.7, and seven of nine at +1 within 0.6, but none of 13 deeper forms. With electrons kept at the defect, 39 levels moved by 0.05 eV (root mean square; 4% of that gap), and 81 formation energies by 0.06, but 20 others, in which more than five atoms move over 0.5 Å, by 0.18 (15%). At the same structures, 16 r²SCAN levels differed in VASP by 0.04 eV, and 40 formation energies by 0.07 (root mean squares; 3 and 5% of the gap). From each method's conduction edge, 29 levels lay on average 0.57 eV higher in r²SCAN than in the RPA with G₀W₀'s edge, and 0.40 higher in HSE06 (19 and 14% of G₀W₀'s gap). DD-PBE0's and HISS's differed from the RPA's by 2 and 5% of it (root mean squares), though their gaps are 17% wider. Those tests were made before the hydroxyl was searched at −1. With about twice the starts its energy stayed within 0.05 eV at 17 of 24 sites, fell at six, by up to 0.3 eV (about 25% of r²SCAN's gap), and rose at one, by 0.4. A site then also starts from the whole cell's other minima, which lowered about one in eight, by a median of 0.3 eV and up to 1.2. Others may be missed by as much. In cells eight times as large, 20 forms with two electrons trapped beside one H were relaxed again too. Five of the nine whose filled level lay over r²SCAN's conduction edge or within 0.3 eV of it gave them to the band, but none of 11 deeper ones. With their electrons kept, their levels moved by 0.05 eV (root mean square; 3% of r²SCAN's gap). With the hydroxyl, 13 r²SCAN levels differed in VASP by 0.02 eV (2% of the gap), and 11 lay on average 0.57 eV over the RPA's, HSE06's 0.36 over, DD-PBE0's 0.04 under and HISS's 0.06 over (19, 12, 1 and 2% of G₀W₀'s gap). The correction for images puts its whole charge at the H, which by a model of two point charges lowers its level by about 0.02 eV.", "lab_check": "We found no measured thermodynamic level or formation energy of this defect in an amorphous film, so those and their trends with composition are unchecked. r²SCAN and HSE06 make H a shallow donor in crystalline ZnO, In₂O₃ and β-Ga₂O₃, as H or muonium is observed to be, while DD-PBE0 and HISS put its (+1/−1) level 0.3 eV under β-Ga₂O₃'s conduction edge. In dense amorphous InGaZnO₄ each method makes the lowest H⁺ stabler than the lowest H⁻ up to the conduction edge, in all eight cells, and in HSE06 no neutral atom was stable at any of 58 sites, as measured carriers and muons imply. A hydroxyl beside two trapped electrons, which was searched after that check, is stabler than the cell's lowest H⁺ at the edge in one of them in DD-PBE0 and HISS, and in none in r²SCAN or HSE06. With no bar set, H⁻'s filled level there (at the 50 or so sites where it stood out from the valence band) was on average 27% shallower in HSE06 than a measured state that grows with H but may be OH's, and 3 to 6% deeper in HISS and DD-PBE0. Five of hydrogen's harmonic wavenumbers in crystalline ZnO and In₂O₃ were 5.3% from measured ones in r²SCAN (root mean square, with the stretches' anharmonicity taken out), which just misses our bar of 5%. HSE06's gap of amorphous InGaZnO₄ is 21% under measured ones, and DD-PBE0's and HISS's are 8 to 9% over.", "cell": {"atoms": "In12 Ga12 Zn48 O84", "side_Å": 12.52, "film's_density_g/cm³": 5.7}, "site": "cell 4, site 130, an O that was chosen at random, apart from its cell's others", "cell's_gap_eV": {"r²SCAN": 1.25, "HSE06": 2.41, "DD-PBE0": 3.32, "HISS": 3.31, "HSE06, relaxed": 2.46}, "calculated_static_permittivity_in_the_correction": 12.2, "charges": [{"charge": "+1", "starting_structures": "51, of which 9 went to another place or bonding", "hydrogen_is": "a hydroxyl", "hydrogen": [{"nearest_O_Å": 0.981, "next_O_Å": 1.89, "between_those_O_Å": 2.75, "nearest_O's_metals": "Ga at 1.90 Å (4 O), Zn at 2.04 Å (4 O)", "Bader_charge_e": 0.61}], "from_the_chosen_site_Å": 3.39, "film's_change": {"furthest_move": "Zn by 0.65 Å", "move_over_0.5_Å": "1 Zn", "bonds_broken": "1 Zn–O", "bonds_made": "1 Zn–O"}, "atoms_within_3.5_Å_xyz": "H 0.00 0.00 0.00; O -0.88 0.42 0.12; O 0.97 -1.26 -1.02; Ga -2.10 -0.87 0.78; Zn -0.75 2.17 1.17; In -0.98 -1.22 -2.06; O -1.61 -2.28 -0.34; Ga 2.27 -0.49 -2.08; O -1.64 -1.63 2.41; O 0.93 3.10 0.85; O -0.80 0.47 -3.32", "H's_wavenumbers_cm⁻¹": [3441, 1040, 838], "formation_energy_eV": {"r²SCAN": -0.88, "HSE06": -0.69, "DD-PBE0": -0.3, "HISS": -0.35, "HSE06, relaxed": -0.67}, "of_which_the_images'_correction_in_r²SCAN_eV": 0.13, "to_add_for_a_free_energy_eV": {"for its H, against 0.05 bar of H₂": {"100 °C": 0.45, "250 °C": 0.57}}}, {"charge": "0", "searched_without": "any start from the hydroxyl beside trapped electrons, which with one electron may be a form too, and the lowest", "starting_structures": "2, of which 1 gave electrons to the conduction band", "hydrogen_is": "H on metal", "hydrogen": [{"nearest_O_Å": 2.569, "its_metals": "Zn at 1.67 Å (3 O), Zn at 1.70 Å (4 O)", "Bader_charge_e": -0.27}], "from_the_chosen_site_Å": 3.17, "film's_change": {"furthest_move": "Ga by 1.23 Å", "move_over_0.5_Å": "1 Ga, 3 Zn and 1 O", "bonds_broken": "1 Ga–O and 3 Zn–O", "bonds_made": "1 Ga–O and 2 Zn–O"}, "formation_energy_eV": {"r²SCAN": 1.81, "HSE06": 2.35, "DD-PBE0": 2.42, "HISS": 2.63}}, {"charge": "−1", "searched_as": "H⁻ on metal", "starting_structures": "45, of which 8 went to another place or bonding and 5 gave electrons to the conduction band", "hydrogen_is": "H on metal", "hydrogen": [{"nearest_O_Å": 2.625, "its_metals": "Zn at 1.60 Å (3 O), Zn at 1.73 Å (4 O)", "Bader_charge_e": -0.41}], "from_the_chosen_site_Å": 3.08, "film's_change": {"furthest_move": "Ga by 1.29 Å", "move_over_0.5_Å": "1 Ga, 3 Zn and 1 O", "bonds_broken": "1 In–O, 1 Ga–O and 3 Zn–O", "bonds_made": "1 Ga–O and 2 Zn–O"}, "atoms_within_3.5_Å_xyz": "H 0.00 0.00 0.00; Zn -0.67 1.39 -0.43; Zn 1.27 0.13 1.17; O -0.20 -0.13 2.61; O 2.30 -1.40 0.41; O -2.15 0.72 -1.65; O 0.04 -1.35 -2.46; Zn -1.53 -2.43 -0.05; O 2.53 1.41 0.24; O -2.31 1.43 1.11; O 0.06 3.10 -0.58; Ga -3.16 0.38 -0.19; O -2.84 -1.29 0.73", "H's_wavenumbers_cm⁻¹": [1660, 1035, 588], "highest_filled_Kohn–Sham_level_with_over_8%_on_H,_where_near_or_over_the_valence_edge_eV": {"r²SCAN": -1.11, "HSE06": -2.16, "DD-PBE0": -3.06, "HISS": -3.0, "HSE06, relaxed": -2.19}, "formation_energy_eV": {"r²SCAN": 0.64, "HSE06": 0.47, "DD-PBE0": 0.08, "HISS": 0.12, "HSE06, relaxed": 0.44}, "of_which_the_images'_correction_in_r²SCAN_eV": 0.08, "to_add_for_a_free_energy_eV": {"for its H, against 0.05 bar of H₂": {"100 °C": 0.32}}}, {"charge": "−1", "searched_as": "a hydroxyl beside two trapped electrons", "starting_structures": "99, of which 27 gave electrons to the conduction band, 12 went to another place or bonding and 18 trapped their charge elsewhere in the film, but the structure given came from a search of the whole cell, whose runs are in that one's record", "hydrogen_is": "a hydroxyl", "hydrogen": [{"nearest_O_Å": 0.965, "next_O_Å": 2.67, "between_those_O_Å": 2.84, "nearest_O's_metals": "Zn at 2.05 Å (4 O), Zn at 2.12 Å (5 O), Zn at 2.13 Å (5 O)", "Bader_charge_e": 0.54}], "trapped_electrons": {"of_the_highest_filled_level": "In with 3 O has 7% (and gains 0.62 e), In with 3 O has 7% (and gains 0.59 e)", "closest_of_those_metals": "In–In at 2.77 Å, against 3.44 in the perfect film"}, "from_the_chosen_site_Å": 3.06, "film's_change": {"furthest_move": "O by 2.84 Å", "move_over_0.5_Å": "5 O, 3 Zn and 2 In", "bonds_broken": "3 In–O and 6 Zn–O", "bonds_made": "5 Zn–O"}, "atoms_within_3.5_Å_xyz": "H 0.00 0.00 0.00; O 0.59 -0.55 0.53; Zn -0.77 -1.12 2.05; Zn 2.27 0.55 0.97; O 1.30 2.18 0.84; In 1.64 0.28 -2.11; O -1.57 0.70 2.10; Zn 1.01 -2.54 -0.13; Zn -0.33 2.12 1.80; O -2.81 -1.14 0.02; O 1.93 -1.69 -1.67; O -0.70 -2.97 1.00; Zn -3.09 0.54 0.93; O 3.25 0.77 -0.75", "H's_wavenumbers_cm⁻¹": [3733, 758, 626], "trapped_electrons'_Kohn–Sham_level_eV": {"r²SCAN": -0.9, "HSE06": -1.79, "DD-PBE0": -2.64, "HISS": -2.45, "HSE06, relaxed": -1.81}, "formation_energy_eV": {"r²SCAN": -0.52, "HSE06": -0.84, "DD-PBE0": -1.28, "HISS": -1.42, "HSE06, relaxed": -0.86}, "of_which_the_images'_correction_in_r²SCAN_eV": 0.11}], "level_(+1/−1)_from_the_conduction_edge_eV": {"r²SCAN": 0.18, "HSE06": -0.08, "DD-PBE0": -0.49, "HISS": -0.54, "HSE06, relaxed": -0.1}, "that_level_with_each_form_at_−1_eV": {"searched as H⁻ on metal": {"r²SCAN": 0.76, "HSE06": 0.58, "DD-PBE0": 0.19, "HISS": 0.23, "HSE06, relaxed": 0.55}, "searched as a hydroxyl beside two trapped electrons": {"r²SCAN": 0.18, "HSE06": -0.08, "DD-PBE0": -0.49, "HISS": -0.54, "HSE06, relaxed": -0.1}}, "stable_charge_at_the_conduction_edge,_before_any_hop": {"r²SCAN": "+1", "HSE06": "−1", "DD-PBE0": "−1", "HISS": "−1", "HSE06, relaxed": "−1"}, "those_methods_agree_on_it": false, "notes": ["At charge 0, in relaxed HSE06, the electrons lie in the conduction band, so there is no value.", "At charge 0, the program warns of gap_may_close in relaxed HSE06.", "At charge 0, relaxing in HSE06 led to another structure, with a move of 1.7 Å, so that has no value.", "In the first form at −1, the film doesn't go back once the defect is undone, but in r²SCAN stays 0.25 eV over where it began.", "In the second form at −1, the film doesn't go back once the defect is undone, but in r²SCAN stays 1.77 eV over where it began.", "The second search at −1 passed over 1 of its lowest minima, as undoing such a one left the glass itself lower."], "note_on_the_runs": "A run of rough relaxations has up to four, with the time of all and the steps of the longest.", "run_times": ["rough r²SCAN relaxations of a search, in our DFT code, 31 runs (156 to 157 atoms): 42 to 830 s each on 8 vCPUs (AMD EPYC).", "relaxations with a learned potential, and not DFT, 2 runs (157 atoms): 5 s each on one shared H100.", "r²SCAN relaxation and single point, in our DFT code, 7 runs (156 to 157 atoms): 173 to 576 s each on 8 vCPUs (AMD EPYC, Intel Xeon).", "single points in HSE06, DD-PBE0, HISS, with the search for lower states, in our DFT code, 4 runs (156 to 157 atoms): 35 to 159 s each on one H200.", "HSE06 relaxation and single point, in our DFT code, 4 runs (156 to 157 atoms): 22 to 71 s each on one H200.", "r²SCAN force constants by finite differences, in our DFT code, 3 runs (157 atoms): 243 to 371 s each on 8 vCPUs (AMD EPYC).", "the molecule H₂ in each method, in our DFT code (2 atoms): 51 s on one H200.", "rough r²SCAN relaxations of a search, in our DFT code, 28 runs (156 to 157 atoms): 111 to 2,590 s each on 4 vCPUs (AMD EPYC, Intel Xeon).", "single points in HSE06, DD-PBE0, HISS, with the search for lower states, in our DFT code (157 atoms): 40 s on one H100.", "HSE06 relaxation and single point, in our DFT code (157 atoms): 23 s on one H100.", "rough r²SCAN relaxations of a search, in our DFT code (156 atoms): 9 s on one H200.", "r²SCAN relaxation and single point, in our DFT code (156 atoms): 16 s on one H200.", "single points in r²SCAN, HSE06, DD-PBE0, HISS, with the search for lower states, in our DFT code (156 atoms): 97 s on one H200.", "single points in HSE06, with the search for lower states, in our DFT code (156 atoms): 31 s on one H200."]}